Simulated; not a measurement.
{"formula": "Ru2VGe", "space_group": "Fm-3m", "property": "relaxed structure and ground state", "method": {"name": "r²SCAN", "program": "ABINIT 10.8.3", "in_general": "The crystal is relaxed with density functional theory in ABINIT, a plane-wave PAW code, using r²SCAN, a meta-GGA functional, with spin. DFT starts from a learned potential's guess (PET-MAD or PET-OMat) where that lies near the starting structure, and from the starting structure too where the guess goes far. A few collinear magnetic orders are tried wherever a moment survives, and the relaxation keeps the starting symmetry unless such an order lowers it. All this is at 0 K, for perfectly ordered crystals, without zero-point energy, spin–orbit coupling, a Hubbard U or long-range dispersion forces. ABINIT's PAW files are the JTH set, which was made with PBE.", "caveats": ["In our tests r²SCAN made most magnetic metals' net moments too large, a few by over half. A weak moment can be several times too large, and even a large one may not be real."]}, "notes": ["In our tests r²SCAN made most magnetic metals' net moments too large, a few by over half. A weak moment can be several times too large, and even a large one may not be real."], "values": {"volume_Å3_per_atom": 13.46, "density_g_per_cm3": 10.05, "formation_energy_eV_per_atom": -0.409, "band_gap_eV": 0.0, "magnetic_order": "antiferromagnetic", "net_spin_moment_μB_per_formula_unit": 0.0, "largest_atomic_spin_moment_μB": 1.04}, "structure": {"cell": {"a": 5.994}, "sites": [["Ru", "8c", 0.25, 0.25, 0.25], ["V", "4a", 0, 0, 0], ["Ge", "4b", 0.5, 0.5, 0.5]], "relaxed_in": "r²SCAN", "starting_structure": "a calculated one from the Materials Project", "before_relaxation": {"space_group": "Fm-3m", "cell": {"a": 5.99}, "sites": [["Ru", "8c", 0.25, 0.25, 0.25], ["V", "4a", 0, 0, 0], ["Ge", "4b", 0.5, 0.5, 0.5]]}}, "notes_on_the_results": {"notes": ["Relaxed Ru₂VGe: space group Fm-3m, 4 atoms in the primitive cell, 13.46 Å³ per atom, 10.05 g/cm³", "Neighbours: Ru has 4 Ge at 2.60 Å, 4 V at 2.60 Å and 6 Ru at 3.00 Å. V has 8 Ru at 2.60 Å and 6 Ge at 3.00 Å. Ge has 8 Ru at 2.60 Å and 6 V at 3.00 Å.", "Formation energy: −0.409 eV per atom, from hcp Ru (space group P6_3/mmc), bcc V (space group Im-3m) and Ge (space group Fd-3m).", "Magnetism: undecided, since a lower state was reached whose orders weren't searched. The results here are for the lowest of those that were, which is antiferromagnetic, with no net moment. Spins are opposed in 2/3 of the V–V pairs at 4.24 Å and in none at 5.99 Å. The spins form alternating (100) layers, 3.0 Å apart. The moments within atomic spheres, whose radii are about 0.4 of each atom's shortest bond and so grow with it, are V ±1.04 μB.", "This is the lowest state, but for one that is told of below, found from eight collinear starts. On the structure relaxed from parallel spins, rougher runs with fewer k-points give the states these energies in meV per V, by the share of V–V pairs that are opposed: this order (2/3 at 4.23 Å), −222; no moments, 0. With each relaxed and with the full k-points, this state lies 223 meV per V below the state without moments.", "Relaxed from the opposed order's symmetrised structure and larger moments, the crystal reaches a state with parallel spins that lies 6.9 meV per V below this one. The orders weren't searched there, so none is settled, and no difference between them is counted.", "Band gap (r²SCAN): none, so it is a metal. The density of states at the Fermi level, averaged over about 0.1 eV, is 0.55 per eV per atom."]}, "run_times": {"this_calculation": ["The learned potential PET-OMat, first guess at the structure, which DFT may not use (4 atoms): 8 s on 4 vCPUs (Intel Xeon).", "ABINIT, r²SCAN single point, 11 runs: from 51 s (4 atoms, 432 k-points, light settings) to 40 min (8 atoms, 216 k-points, spin-polarised, light settings) on 16 vCPUs, summing to 1.9 h.", "The learned potential PET-OMat, finite-difference Hessian to precondition DFT's relaxation, 5 runs: from 7 s (4 atoms) to 10 s (8 atoms) on 4 vCPUs (AMD EPYC), summing to 41 s.", "ABINIT, r²SCAN relaxation, 5 runs: from 1.8 min (4 atoms, 7×7×7 k-mesh, 2 steps) to 14 min (8 atoms, 245 k-points, spin-polarised, 4 steps) on 16 vCPUs, summing to 26 min.", "ABINIT, r²SCAN single point with band energies (8 atoms, 490 k-points, bands at 123 k-points, spin-polarised): 13 min on 16 vCPUs (AMD EPYC).", "Together these used 41 vCPU-hours."]}}